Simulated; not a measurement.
{"formula": "TaCu5", "space_group": "P4/mmm", "property": "relaxed structure and formation energy", "method": {"name": "r²SCAN", "program": "dft", "known_error": "On alloys and other crystals with few anions or none in our tests, it missed measured formation enthalpies by 0.05 eV per atom and volumes by 1.5% on average. Its competing phases and elements may have used any of our builds. Put on one zero, their energies agreed within 0.13 meV per atom in nine of ten, but about one magnetic run in fifty ended in another state."}, "notes": ["The values with spin–orbit coupling rest on a further run, with no atom moved. All the others leave it out.", "The hull is built from a list of measured and predicted phases of these elements, in the same method. Most of those were relaxed by a learned potential and then loosely by DFT, which in a few left the potential's cell as it was.", "In our tests the cohesive energies of 22 transition metals missed by 0.4 eV per atom on average, and a compound carries its elements' errors in proportion.", "The states at the Fermi level are averaged over about 0.1 eV.", "A label such as Cu1 counts that element's sites, in the structure's order.", "The formation energy is relative to bcc Ta and fcc Cu.", "Our list of phases has no other structure of this formula, so none was compared."], "values": {"formation_energy_eV_per_atom": 0.068, "energy_above_hull_meV_per_atom": 69, "cohesive_energy_eV_per_atom": 4.5, "band_gap_eV": 0.0, "states_at_fermi_level_per_eV_per_atom": 0.5, "unenhanced_sommerfeld_coefficient_mJ_per_K2_per_mol_of_atoms": 1.18, "density_g_per_cm3": 10.95, "volume_Å3_per_atom": 12.61, "magnetic_order": "none", "formation_energy_with_spin_orbit_eV_per_atom": 0.069, "band_gap_with_spin_orbit_eV": 0.0, "states_at_fermi_level_with_spin_orbit_per_eV_per_atom": 0.51, "dimensions_of_bonding": 3, "is_polar": false, "nearest_neighbours_Å": {"Cu–Cu": 2.48, "Ta–Ta": 2.74}, "neighbours": {"Ta": "4 Ta at 2.74 Å and 8 Cu at 2.74 Å [cuboctahedron]", "Cu1": "12 Cu (8 at 2.48 and 4 at 2.74 Å)", "Cu2": "12 Cu (8 at 2.48 and 4 at 2.74 Å)", "Cu3": "8 Cu (4 at 2.48 and 4 at 2.74 Å) and 4 Ta at 2.74 Å"}, "lowest_mixture_of_other_formulas": [{"formula": "Cu", "share_of_atoms": 0.833}, {"formula": "Ta", "space_group": "P-42_1m", "share_of_atoms": 0.167, "formation_energy_eV_per_atom": -0.01, "lies_below_the_elements_reference": true, "structure_is_from": "the Materials Project"}], "energy_above_that_mixture_meV_per_atom": 69}, "structure": {"cell": {"a": 2.737, "c": 10.097}, "sites": [["Ta", "1a", 0, 0, 0], ["Cu", "1d", 0.5, 0.5, 0.5], ["Cu", "2g", 0, 0, 0.3468], ["Cu", "2h", 0.5, 0.5, 0.1926]], "relaxed_in": "r²SCAN", "before_relaxation": {"source": "a calculated one from the Alexandria database", "space_group": "P4/mmm", "cell": {"a": 2.746, "c": 10.322}, "sites": [["Ta", "1a", 0, 0, 0], ["Cu", "1d", 0.5, 0.5, 0.5], ["Cu", "2g", 0, 0, 0.345], ["Cu", "2h", 0.5, 0.5, 0.1895]]}}, "notes_on_the_results": {"notes": ["DFT reaches this structure both by itself and after a learned potential has taken the relaxation's first steps. No distortion of lower symmetry was looked for, except any that an order of spins or orbitals brings, so the crystal may be unstable against one.", "No lower state came from starting with parallel or opposed spins."]}, "run_times": {"relaxation_and_ground_state": ["The learned potential PET-MAD, first guess at the structure, which DFT may not use (6 atoms): 9 s on 4 vCPUs (AMD EPYC).", "r²SCAN single point, 21 runs: from 8 s (6 atoms, 400 k-points, light settings) to 36 s (12 atoms, 200 k-points, spin-polarised, light settings) on 4 vCPUs (Intel Xeon), summing to 7.1 min.", "r²SCAN relaxation, 3 runs (6 atoms): from 15 s (196 k-points, 6 steps) to 22 s (484 k-points, 5 steps) on 4 vCPUs (Intel Xeon), summing to 59 s.", "r²SCAN relaxation (6 atoms, 1,152 k-points, 9 steps): 14 s on 16 vCPUs (AMD EPYC).", "r²SCAN single point with band energies (6 atoms, 588 k-points, bands at 275 k-points): 30 s on 4 vCPUs (Intel Xeon).", "r²SCAN single point with density of states (6 atoms, 363 k-points, 2,904-point k-mesh for the density of states): 17 s on 4 vCPUs (Intel Xeon).", "r²SCAN+SOC single point with density of states (6 atoms, 363 k-points, 2,904-point k-mesh for the density of states): 13 s on 16 vCPUs (AMD EPYC).", "Together these used 43 vCPU-minutes."]}}